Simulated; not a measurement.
{"material": "amorphous La₇₈Ta₁₄Zr₈ oxide", "nominal_atomic_percent": {"La": 29.1, "O": 62.69, "Ta": 5.22, "Zr": 2.99}, "how_its_cells_were_made": "The learned potential PET-MAD-S 1.6 cooled 6 melts of about 99 atoms (starting temperature 3600 to 4400 K) at 84 to 250 K/ps, with its pressure corrected to DFT's, to 45% of their starting temperature, and then to 300 K in a few ps. VASP, in r²SCAN+rVV10 without spin, then relaxed each glass's atoms and volume at 0 K. Springs kept the hot anions from pairing. So fast a quench leaves more disorder than a real glass has, and the composition may really crystallise or unmix.", "cell": "Number 5 of 6. One cell's values scatter about the glass's.", "atoms_in_the_cell": {"La": 28, "O": 63, "Ta": 6, "Zr": 3}, "structure": {"method": "A learned potential's quench, last relaxed in r²SCAN+rVV10 by our DFT code.", "cubic_cell_side_angstrom": 11.683, "positions_angstrom": {"La": [[2.17, 7.78, 7.87], [9.33, 4.24, 0.31], [1.3, 10.17, 11.49], [6.66, 6.52, 1.9], [8.44, 2.74, 3.77], [0.21, 0.12, 3.08], [9.83, 8.59, 1.52], [3.59, 6.76, 11.27], [5.1, 1.52, 6.35], [1.92, 11.44, 7.16], [8.45, 3.19, 7.4], [9.44, 0.39, 0.59], [5.73, 5.68, 7.02], [10.36, 5.56, 3.99], [4.71, 8.96, 5.29], [2.71, 3.8, 1.44], [6.42, 9.81, 0.38], [3.69, 0.37, 2.88], [10.06, 0.47, 6.01], [7.06, 0.7, 9.45], [10.21, 10.02, 9.06], [7.29, 11.26, 3.7], [7.65, 7.1, 9.82], [1.88, 4.02, 8.25], [2.49, 5.94, 4.9], [3.56, 1.49, 10.2], [10.3, 6.02, 7.72], [11.65, 8.65, 5.39]], "O": [[5.81, 3.71, 5.73], [6.71, 7.77, 6.21], [2.73, 1.22, 5.19], [5.15, 7.8, 0.78], [5.13, 4.15, 1.84], [0.9, 5.01, 3.17], [2.16, 10.87, 1.83], [4.99, 11.21, 10.73], [1.55, 3.97, 5.95], [3.23, 2.1, 7.89], [0.98, 6.21, 9.21], [11.64, 1.96, 4.88], [1.31, 5.35, 0.25], [5.83, 0.11, 1.83], [11.1, 10.58, 1.33], [3.85, 1.81, 0.97], [7.94, 5.39, 8.05], [7.96, 7.8, 0.4], [1.14, 2.34, 9.96], [3.83, 9.56, 7.43], [3.37, 5.82, 7.2], [7.93, 2.2, 1.4], [0.18, 7.72, 3.17], [9.57, 0.6, 3.5], [5.83, 2.2, 3.53], [6.01, 2.21, 10.97], [11.21, 0.04, 10.46], [10.83, 6.35, 1.14], [3.24, 8.65, 9.97], [5.03, 11.19, 4.81], [4.91, 5.99, 4.5], [8.25, 10.34, 1.77], [1.47, 7.88, 0.48], [9.86, 3.97, 2.48], [5.44, 6.03, 9.41], [10.86, 3.41, 8.31], [8.93, 9.85, 5.23], [5.29, 11.65, 8.17], [0.31, 10.92, 5.2], [9.82, 2.34, 10.76], [3.37, 3.72, 3.93], [6.01, 9.04, 9.59], [9.33, 8.03, 8.5], [7.78, 1.36, 5.82], [6.64, 8.93, 3.81], [9.94, 5.81, 10.23], [7.13, 4.75, 3.46], [11.06, 8.66, 10.8], [2.48, 8.3, 5.36], [9.21, 0.98, 8.39], [8.26, 10.85, 10.67], [0.47, 9.44, 7.65], [6.24, 3.06, 8.47], [2.95, 6.3, 2.16], [1.64, 2.06, 2.73], [7.12, 5.02, 11.44], [2.65, 11.16, 9.45], [0.0, 0.7, 7.81], [3.82, 4.09, 10.62], [8.63, 7.29, 3.29], [0.5, 6.57, 6.32], [9.57, 7.2, 5.7], [9.41, 4.1, 5.55]], "Ta": [[8.09, 8.18, 4.97], [11.1, 1.78, 9.38], [4.46, 10.04, 9.23], [1.66, 2.65, 4.61], [5.35, 4.18, 3.9], [1.09, 6.56, 1.91]], "Zr": [[5.78, 4.16, 10.14], [11.6, 6.69, 10.86], [5.92, 2.15, 1.34]]}}, "density": {"method": "The volume that VASP's r²SCAN+rVV10 gave after the learned potential's quench.", "known_error": "It was 4% from the measured density (root mean square) in 45 oxide glasses and dense films.", "g_per_cm3": 6.52}, "thermal_conductivity": {"method": "Calculated by the harmonic theory of Allen and Feldman, in r²SCAN+rVV10 without spin, by our plane-wave PAW DFT code. That relaxed the cell's atoms again at its volume, to 0.003 eV/Å, and found its force constants by perturbation theory, at 500 eV and Γ. They were interpolated to 4×4×4 wavevectors, with the long-ranged forces of the Born charges. A mode's diffusivity sums its couplings to the others by the heat flux, and we gave that sum's delta function a Gaussian's standard deviation of 0.86 meV, which is four spacings of the lower half of the modes. The modes have Bose–Einstein statistics, and the structure is frozen at every temperature. Anharmonicity, the long free paths of sound waves, any electrons' heat and a film's interfaces are left out.", "known_error": "It usually reads low, and it failed its check on films. For about 55 bulk oxide glasses at room temperature, it gave a median 0.8 of the measured value, and 0.65 to 1.1 for eight in ten. About a quarter of those were measured as diffusivities, which we multiplied by our own heat capacities. For 19 oxide and nitride films the median was 0.8 too, but that range was 0.5 to 1.6, and it predicted the changes between one laboratory's films no better than assuming none. In–Zn and In–Ga–Zn oxides read 0.45 to 0.75, and no oxide of Hf or Zr could be checked. Other temperatures are nearly unchecked, and the cold values can be much lower still, as Si₃N₄'s was at 100 K.", "at_300_k_w_per_m_k": 0.695, "along_x_y_and_z_at_300_k_w_per_m_k": [0.672, 0.712, 0.699], "by_temperature_w_per_m_k": {"100 K": 0.39, "150 K": 0.515, "200 K": 0.599, "250 K": 0.656, "300 K": 0.695, "400 K": 0.74, "500 K": 0.764, "600 K": 0.779}}, "dielectric_response": {"method": "Perturbation theory in r²SCAN+rVV10 by our DFT code, on a shifted 2×2×2 mesh, with the ions' part from the harmonic modes at Γ. One soft mode can dominate that part in a cell.", "known_error": "These weren't themselves checked against measurements. In 356 oxide cells both constants were a median 2% above those of a method in VASP, whose static constant erred by about 25% against measured oxides. That one was 1.6 to 1.8 times too high for five of nine films with much La or Zr, and only 0.4 to 0.6 of the four highest measured constants, those of Nb₂O₅, SrTa₂O₆, LaLuO₃ and a bismuth borate.", "electronic_dielectric_constant": 4.27, "static_dielectric_constant": 25.0, "mean_born_charges_e": {"La": 4.15, "O": -2.6, "Ta": 5.63, "Zr": 4.67}}, "notes_on_the_results": {"remarks": ["2 of the 6 melts showed Bragg peaks at first, and ended amorphous only when cooled again, faster."]}, "run_times": ["r²SCAN+rVV10 relaxation, perturbation theory with a field and Allen–Feldman sums in our DFT code (100 atoms): 801 s on 16 vCPUs (AMD EPYC)."]}